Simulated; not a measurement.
{"step": "CHCHO* → C2H2* + O*", "face": "Mo(110)", "about": "Part of a network of reactions for the thermal atomic layer deposition of Mo on itself. The slab was cut from the crystal at rev-vdW-DF2's lattice (a = 3.149 Å), and is 6.7 Å thick, with its lowest 50% of atoms held. In rev-vdW-DF2's tests of this slab with Cl, CO and an adatom, a finer k-mesh than the energies' moved an energy of adsorption by up to 0.03 eV (1.5%), a wider cell (where the site was the same) by 0.02 eV (0.8%), and more held layers by 0.02 eV (0.9%), where the percentages are of those energies' mean size. ", "method": "Plane-wave PAW DFT in our DFT code. rev-vdW-DF2 made the structures and vibrations, from starts that learned potentials proposed, and r²SCAN+rVV10, optB88-vdW and RPBE are single points on those structures. optB88-vdW is close kin to rev-vdW-DF2, so their agreement shows little, and RPBE has no dispersion, so it binds large fragments too weakly. A star marks what is adsorbed. Each fragment is alone in its cell on a clean face, where a film that grows is crowded and rough. Energies are electronic, with no zero-point energy unless they say so. The slab is Mo64, with its lowest 32 atoms held, in a cell of 1.12 nm² by 22.5 Å, with a dipole correction. Its k-mesh is 2×2 shifted for structures and 3×3 for energies, which are extrapolated from a Gaussian smearing of 0.2 eV. Each energy had a search for lower electronic states. rev-vdW-DF2's also tested for a magnet, and the other methods have spin only where it found one. Wavenumbers are with the slab held still, so by the reduced mass the stretch of a bond to one of its atoms is too low, by up to about half where that atom is much the lighter. Reactants and products are each at their lowest found, and apart, from runs that aren't among those timed here. Atoms count as bonded within 1.22 times the sum of their covalent radii plus 0.1 Å, and hollows of different stacking aren't told apart.", "search": "The learned potential PET-MAD began 18 scans and 40 guesses with the bonds half made, and refined the lowest, which it also tried at 24 other places. Another learned potential climbed from 32 copies of the lowest tops. DFT tried 1 of the lowest paths, and a lower one may exist. Moves between sites and conformers are taken to be faster than the step. One calculator jumped between all these structures, which is the likely cause of any warning on its trajectory's energy.", "known_errors": ["Against 15 barriers of small molecules on Ru, Rh, Ir and NiAl, derived from measurements (three are those of functionals that match molecular beams, one of them RPBE), the mean absolute error was 0.41 eV (46% of the mean size) in rev-vdW-DF2, 0.50 (55%) in r²SCAN+rVV10, 0.35 (39%) in optB88-vdW and 0.16 (18%) in RPBE. On average rev-vdW-DF2 put the 7 from the gas 0.56 eV (77%) too low, the 5 splittings on the surface 0.29 eV (31%) too low and the 3 recombinations 0.28 eV (22%) too high. In rev-vdW-DF2, 29 differences between them of over 0.2 eV (0.87 on average) were 58% off, and 86% had the right sign. So rev-vdW-DF2 missed our pass mark (0.2 eV and 25%, with differences under 50% off and 85% right in sign). RPBE met it. Trends between faces are barely tested. No measured case had a halogen, a precursor or a large ligand, or was on Mo or a silicide.", "A random 162 steps were searched again on PET-MAD alone, about three times as hard and from another seed. In rev-vdW-DF2 its top was over 0.1 eV lower (about 14% of a typical barrier) in 24, and that much higher in 11. Only 10 of the lower ones were converged saddles that lead to the products, and those were at most 0.5 eV lower.", "As a test of the program alone, VASP made r²SCAN+rVV10 single points on the same structures for 1099 steps of smaller fragments without spin. Its barriers differed from our DFT code's by a mean 0.004 eV (0.6% of their mean size), and by at most 0.03."], "outcome": "The top is a saddle that was converged on DFT's forces, with a negative curvature along its mode. DFT relaxations from its two sides gave the structures before and after it. Those could stop at 0.05 eV/Å, so either may be a shelf and no true minimum.", "top_above_the_reactants_eV": {"rev-vdW-DF2": 0.04, "r²SCAN+rVV10": -0.03, "optB88-vdW": 0.09, "RPBE": 0.13, "range": "0.16 eV, of values near zero (0.12 eV without RPBE)"}, "reaction_energy_eV": {"rev-vdW-DF2": -2.37, "r²SCAN+rVV10": -2.56, "optB88-vdW": -2.32, "RPBE": -2.31, "range": "0.25 eV, 10% of their mean size (0.24 eV without RPBE)", "signs": "agree"}, "rates": {"about": "By transition-state theory, at kT/h over the highest in free energy of the top and the two sides, with no tunnelling, diffusion or count of equivalent paths. Where two fragments meet, a constant is per site, and is to be multiplied by both coverages. The adsorbate's atoms vibrate harmonically on a rigid slab, with imaginary modes and those under 50 cm⁻¹ raised to that, which understates the entropy of what is loosely bound.", "°C": [200, 300, 400], "forward": {"rev-vdW-DF2_zero_point_change_to_the_top_eV": -0.08, "rev-vdW-DF2_prefactor_over_the_top_at_300_°C_per_s": "5.0e+12", "log10_rate_constant_per_s": {"rev-vdW-DF2": [13.0, 13.1, 13.1], "r²SCAN+rVV10": [13.0, 13.1, 13.1], "optB88-vdW": [12.5, 12.6, 12.7], "RPBE": [12.1, 12.3, 12.4], "range": [0.9, 0.8, 0.7], "range_without_RPBE": [0.5, 0.5, 0.4]}}, "backward": {"rev-vdW-DF2_zero_point_change_to_the_top_eV": -0.03, "rev-vdW-DF2_prefactor_over_the_top_at_300_°C_per_s": "1.1e+13", "log10_rate_constant_per_s": {"rev-vdW-DF2": [-12.5, -7.9, -4.7], "r²SCAN+rVV10": [-14.5, -9.6, -6.1], "optB88-vdW": [-12.5, -8.0, -4.8], "RPBE": [-12.8, -8.2, -5.0], "range": [2.0, 1.7, 1.4], "range_without_RPBE": [2.0, 1.7, 1.4]}}}, "in_rev-vdW-DF2": {"apart": {"CHCHO*": "C to 2 Mo; C to 1 Mo; O to 2 Mo", "C2H2*": "C to 3 Mo (×2)", "O*": "O to 3 Mo"}, "along_the_path": {"before": {"eV_against_the_top_on_the_structures_mesh": -0.02, "parting_C3–O5_Å": 1.5, "bonded": "C to 3 Mo (×2); O to 3 Mo"}, "top": {"eV_against_the_top_on_the_structures_mesh": 0.0, "parting_C3–O5_Å": 1.64, "bonded": "C to 3 Mo (×2); O to 3 Mo"}, "after": {"eV_against_the_top_on_the_structures_mesh": -1.02, "parting_C3–O5_Å": 2.49, "bonded": "C to 3 Mo; C to 2 Mo; O to 3 Mo"}}, "at_the_top": {"bonds_to_the_slab_Å": {"C1–Mo(s)": [2.21, 2.23, 2.28], "C3–Mo(s)": [2.21, 2.55, 2.58], "O5–Mo(s)": [2.11, 2.16, 2.24]}, "own_bonds_Å": {"C1–H2": 1.11, "C1–C3": 1.44, "C3–H4": 1.09, "C3–O5": 1.64}, "bader_charge_e": -1.64, "bader_charges_e": {"C1": -0.68, "H2": 0.06, "C3": -0.09, "H4": 0.08, "O5": -1.02}, "work_function_eV": {"clean": 4.84, "with_it": 4.54}, "d_band_centre_of_the_bonded_atoms_when_clean_eV": -0.21, "largest_move_of_a_slab_atom_Å": 0.16, "wavenumbers_cm-1": "333i 203 248 307 374 413 443 492 688 804 1007 1079 1179 2910 3045", "structure_Å": "C1 0.00 0.00 1.54; H2 0.00 -0.69 2.40; C3 0.30 1.38 1.80; H4 0.59 1.74 2.79; O5 -0.88 2.45 1.40; Mo(s) 1.54 0.73 0.09; Mo(s) -1.45 0.75 0.05; Mo(s) -0.35 -1.72 0.07; Mo(s) 0.53 3.29 0.08; Mo(s) -2.27 3.38 0.04"}}, "run_times": ["a search for a fragment's poses with the learned potential PET-MAD (69 atoms): 223 s on 16 vCPUs (AMD EPYC).", "a search for a step's saddles with the learned potential PET-MAD (69 atoms): 276 s on 16 vCPUs (AMD EPYC).", "rev-vdW-DF2 search for a saddle and its ends in our DFT code, with the learned potential PET-MAD choosing the steps (69 atoms): 307 s on 16 vCPUs (AMD EPYC).", "rev-vdW-DF2 relaxation of a slab in our DFT code (64 atoms): 29 s on 16 vCPUs (AMD EPYC).", "rev-vdW-DF2 single point on a slab in our DFT code, with a search for lower electronic states, 3 runs (64 to 69 atoms): 19 to 242 s each on 16 vCPUs (AMD EPYC).", "r²SCAN+rVV10 single point on a slab in our DFT code, with a search for lower electronic states, 2 runs (64 to 69 atoms): 123 to 145 s each on 16 vCPUs (AMD EPYC).", "optB88-vdW single point on a slab in our DFT code, with a search for lower electronic states, 2 runs (64 to 69 atoms): 37 to 47 s each on 16 vCPUs (AMD EPYC).", "RPBE single point on a slab in our DFT code, with a search for lower electronic states, 2 runs (64 to 69 atoms): 32 to 36 s each on 16 vCPUs (AMD EPYC).", "searches for saddles and their ends with a learned potential, and not DFT (69 atoms): 12 s on one shared H100.", "rev-vdW-DF2 force constants of an adsorbate by finite differences in our DFT code (69 atoms): 447 s on 16 vCPUs (AMD EPYC)."]}